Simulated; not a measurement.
{"formula": "Rb2SeCl6", "space_group": "Fm-3m", "property": "spin–orbit splittings at the band edges", "method": {"name": "r²SCAN with spin–orbit coupling", "program": "dft", "known_error": "In our tests on 11 semiconductors with no atom heavier than tellurium, r²SCAN's split-off energies were typically 5% under the measured ones (in Carrier and Wei, arXiv:cond-mat/0403409), while its gaps are usually too narrow, and its spin splittings have had only one test against measurement (Sakano et al., arXiv:1205.3005)."}, "notes": ["The bands, and so the gap, were made self-consistent with spin–orbit coupling, with no atom moved.", "The crystal has an inversion, which with time reversal keeps every level twofold, so no band's spins are split.", "The remaining notes are on the crystal's structure and ground state.", "The gap of a halide in r²SCAN+rVV10 is typically 25 to 35% too narrow, by our tests."], "structure": {"cell": {"a": 9.92}, "sites": [["Rb", "8c", 0.25, 0.25, 0.25], ["Se", "4a", 0, 0, 0], ["Cl", "24e", 0.2432, 0, 0]], "relaxed_in": "r²SCAN+rVV10", "starting_structure": "a measured one from the Crystallography Open Database"}, "values": {"r²SCAN_gap_without_the_coupling_eV": 2.56, "r²SCAN_gap_with_the_coupling_eV": 2.55, "valence_top_at": "W", "conduction_bottom_at": "L", "valence_spin_splitting_meV": 0, "valence_spin_splitting_coefficient_α_eV_Å": 0, "conduction_spin_splitting_meV": 0, "conduction_spin_splitting_coefficient_α_eV_Å": 0}, "ground_state": {"method": "r²SCAN+rVV10", "program": "dft", "energy_above_hull_meV_per_atom": 0, "magnetic_order": "none"}, "notes_on_the_results": {"notes": ["Without the coupling, neither edge is a threefold level that lies clear of the other bands, so no split-off energy is given."]}, "run_times": {"this_property": ["r²SCAN single point, 2 runs (9 atoms): 5 s (4×4×4 k-mesh) and 7 s (6×6×6 k-mesh) on 4 vCPUs (AMD EPYC).", "r²SCAN single point with band energies, 2 runs (9 atoms, 4×4×4 k-mesh): 8 s (bands at 21 k-points) and 8 s (bands at 13 k-points) on 4 vCPUs (AMD EPYC).", "r²SCAN+SOC single point with band energies (9 atoms, 4×4×4 k-mesh, with a search for the band edges over many further k-points): 6 s on 16 vCPUs (AMD EPYC).", "Together these used 3.5 vCPU-minutes."]}}